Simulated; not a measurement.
{"material": "amorphous Sn₆₇Ga₁₂W₁₁Zn₁₀ oxide", "family": "amorphous oxide semiconductors", "design": {"base": "Sn", "second": "Zn", "second_percent": 10, "third": "W", "third_percent": 11, "fourth": "Ga", "fourth_percent": 12}, "nominal_atomic_percent": {"Ga": 4.07, "O": 66.1, "Sn": 22.71, "W": 3.73, "Zn": 3.39}, "method": "One cell of this glass, which learned potentials quenched from the melt and DFT then relaxed. One cell's values scatter about the glass's. Springs kept the hot anions from pairing. So fast a quench leaves more disorder than a real glass has, and the composition may really crystallise or unmix. VASP then calculated the cells in r²SCAN+rVV10 at one k-point, without spin. A cell counts as relaxed if no force is over 0.15 eV/Å. A learned potential proposes how the ions follow a strain or a field, and directions in which it slides are pinned. That can leave one cell's modulus a fifth too high. The moduli are Voigt's averages, an upper bound. Neighbours are counted within 1.32 times the cation's usual distance to its three nearest anions, and their means are over the cations. The mean bond length averages each kind of bond's median. The formation energy is from the elements' crystals and molecules, whose runs had their own cutoff and k-meshes, with no correction. The electrons' responses are plain r²SCAN's. ε∞ is from our DFT code, by perturbation theory on a 3×3×3 mesh, with the cells as VASP had relaxed them. The ions' part of κ is VASP's, with Born charges from a finite field at one k-point. The spectrum is VASP's, of independent electrons on a 3×3×3 mesh, with the empty bands raised by HSE06's shift. Tauc's line is fitted where α is 30,000 to 200,000 per cm, and no gap is given where it ends well below the cells' lowest transitions. The index is at 633 nm, from our DFT code's ε∞, with that spectrum's dispersion.", "check_against_measurements": {"summary": "Against measurements on dense films and bulk glasses of oxides and oxynitrides, this method's mean error, and its root-mean-square error in a change, were: density 1% low and 5% (45 cases); Young's modulus 18% low and 21% (29 cases); index 1% high and 3% (34 cases); dielectric constant κ 3% low and 37% (76 cases); Tauc gap 13% low and 23% (31 cases, and 1 with no value). Over amorphous materials of all sorts, they were 1% high and 2% for 50 bond lengths, and 1% high and 13% for 53 coordination numbers. No formation energy or thermal conductivity was compared. Those cases had ε∞ from VASP's finite field at one k-point, so the index and κ with our DFT code's ε∞ haven't been compared with measurements.", "properties": {"density": {"bar": "met", "least_change_taken_as_resolved": "12%"}, "Young's modulus": {"bar": "missed, with an error in a change of 21% (23% among films), against a bar of 11% and 64% for predicting no change", "least_change_taken_as_resolved": "26%"}, "refractive index": {"bar": "missed, with an error in a change of 4.1% among films, against a bar of 3.5% and 19% for predicting no change", "least_change_taken_as_resolved": "7%"}, "dielectric constant κ": {"bar": "missed, with an error in a change of 37% (45% among films), against a bar of 15% and 90% for predicting no change", "least_change_taken_as_resolved": "57%"}, "mean bond length": {"bar": "missed, with an error in a change of 2.7% among films, against a bar of 2% and 22% for predicting no change", "least_change_taken_as_resolved": "4%"}, "mean coordination number": {"bar": "missed, with an error in a change of 13% (15% among films), against a bar of 10% and 69% for predicting no change", "least_change_taken_as_resolved": "17%"}}}, "atoms_in_the_cell": {"Ga": 4, "O": 68, "Sn": 23, "W": 4, "Zn": 4}, "density_g_per_cm3": 6.595, "youngs_modulus_gpa": 114.641, "mean_coordination": 5.657, "mean_bond_length_angstrom": 2.029, "formation_energy_ev_per_atom": -1.801, "static_dielectric_constant": 16.776, "refractive_index": 2.135, "tauc_gap_ev": 2.784, "bulk_modulus_gpa": 102.495, "shear_modulus_gpa": 43.637, "electronic_dielectric_constant": 4.342, "hse06_gap_between_levels_at_gamma_ev": 2.56, "failures": [], "structure_from_the_learned_potential": {"cubic_cell_side_angstrom": 10.912, "positions_angstrom": {"Ga": [[2.139, 2.149, 9.01], [1.05, 2.684, 0.782], [10.797, 2.427, 3.179], [2.535, 10.186, 8.412]], "O": [[9.201, 3.409, 9.489], [2.72, 7.183, 10.094], [1.722, 4.683, 5.317], [7.481, 7.584, 1.309], [8.668, 8.949, 7.094], [6.718, 4.199, 7.727], [5.887, 7.434, 7.551], [5.965, 6.174, 2.592], [8.092, 6.879, 4.46], [4.224, 5.28, 0.665], [6.418, 0.585, 2.528], [6.954, 10.101, 8.633], [9.331, 1.333, 3.018], [0.781, 9.274, 6.361], [4.113, 9.286, 8.592], [8.067, 4.396, 2.443], [7.266, 1.961, 5.371], [1.516, 3.264, 2.586], [0.579, 2.189, 7.621], [0.886, 4.614, 8.88], [5.778, 8.782, 3.57], [3.753, 1.312, 1.767], [4.035, 7.673, 1.715], [8.194, 6.347, 8.013], [0.096, 6.977, 8.151], [9.052, 8.47, 9.757], [5.654, 3.152, 2.464], [8.283, 1.485, 7.783], [10.256, 3.197, 1.258], [0.188, 8.423, 0.692], [9.661, 0.574, 5.638], [5.07, 2.782, 10.548], [3.163, 3.045, 7.781], [0.731, 1.423, 10.11], [6.858, 4.993, 0.138], [2.404, 3.228, 10.596], [3.531, 10.089, 3.912], [8.919, 9.588, 2.024], [4.595, 1.58, 4.584], [3.244, 0.654, 9.466], [5.932, 10.458, 6.106], [10.45, 10.819, 8.048], [7.482, 2.193, 0.688], [9.675, 6.474, 2.475], [7.991, 9.919, 4.468], [9.516, 0.289, 10.783], [7.559, 4.506, 5.026], [0.835, 0.97, 1.702], [9.49, 5.712, 10.692], [2.513, 0.29, 6.851], [4.722, 3.802, 5.929], [1.389, 7.2, 3.029], [5.786, 0.266, 0.144], [1.551, 5.698, 1.046], [1.088, 1.309, 4.38], [1.164, 9.453, 9.368], [5.41, 1.574, 7.9], [5.713, 7.432, 10.226], [4.243, 5.161, 9.105], [2.221, 9.8, 1.212], [2.946, 6.518, 7.348], [3.525, 5.403, 3.645], [9.746, 4.278, 6.925], [10.34, 4.244, 4.007], [10.889, 7.006, 5.127], [0.638, 9.643, 3.699], [2.884, 7.7, 5.002], [5.243, 6.399, 5.285]], "Sn": [[2.265, 0.219, 2.904], [4.494, 7.229, 3.613], [7.412, 8.134, 8.595], [5.246, 0.022, 9.15], [10.455, 8.811, 8.111], [0.604, 0.582, 6.299], [5.904, 3.148, 4.441], [0.557, 10.424, 0.183], [7.875, 10.74, 6.462], [1.613, 5.155, 3.164], [8.269, 0.55, 1.515], [9.862, 1.537, 9.058], [7.68, 8.394, 3.203], [3.531, 5.439, 5.802], [8.099, 3.196, 6.699], [9.339, 7.544, 0.621], [5.446, 10.689, 4.209], [2.121, 7.726, 1.118], [5.056, 3.455, 8.516], [4.248, 7.242, 8.663], [8.576, 3.927, 0.449], [2.409, 5.179, 10.138], [9.877, 5.427, 8.657]], "W": [[1.148, 8.221, 4.791], [8.904, 5.347, 3.662], [5.353, 1.845, 1.15], [5.69, 6.207, 0.791]], "Zn": [[6.81, 6.019, 6.463], [0.864, 4.035, 6.894], [3.94, 1.663, 6.426], [9.765, 10.55, 3.911]]}}, "structure_relaxed_by_dft": {"cubic_cell_side_angstrom": 10.865, "positions_angstrom": {"Ga": [[2.148, 2.111, 8.954], [1.102, 2.642, 0.761], [10.761, 2.383, 3.104], [2.528, 10.09, 8.434]], "O": [[9.203, 3.402, 9.469], [2.701, 7.148, 10.033], [1.757, 4.622, 5.302], [7.323, 7.625, 1.235], [8.59, 8.857, 7.066], [6.77, 4.161, 7.82], [5.872, 7.446, 7.469], [5.947, 6.14, 2.599], [7.957, 6.904, 4.613], [4.228, 5.277, 0.605], [6.386, 0.678, 2.555], [6.936, 10.051, 8.62], [9.258, 1.326, 2.977], [0.663, 9.171, 6.275], [4.124, 9.229, 8.613], [8.166, 4.504, 2.46], [7.207, 2.021, 5.342], [1.601, 3.157, 2.565], [0.575, 2.129, 7.589], [0.905, 4.55, 8.856], [5.753, 8.767, 3.467], [3.738, 1.322, 1.724], [4.008, 7.638, 1.671], [8.181, 6.316, 8.018], [0.133, 6.92, 8.145], [9.01, 8.449, 9.734], [5.605, 3.229, 2.452], [8.237, 1.473, 7.77], [10.264, 3.18, 1.251], [0.164, 8.37, 0.712], [9.583, 0.581, 5.616], [5.066, 2.784, 10.47], [3.149, 2.967, 7.669], [0.745, 1.386, 10.075], [6.872, 4.995, 0.157], [2.457, 3.185, 10.529], [3.548, 10.039, 3.886], [8.839, 9.537, 1.975], [4.534, 1.587, 4.573], [3.245, 0.625, 9.467], [5.881, 10.435, 6.086], [10.373, 10.732, 8.012], [7.461, 2.253, 0.73], [9.409, 6.793, 2.635], [7.914, 9.876, 4.442], [9.45, 0.295, 10.73], [7.644, 4.535, 5.008], [0.806, 0.928, 1.708], [9.488, 5.716, 10.706], [2.477, 0.18, 6.84], [4.8, 3.887, 5.975], [1.309, 7.102, 2.987], [5.868, 0.292, 0.189], [1.554, 5.614, 1.036], [1.073, 1.243, 4.359], [1.127, 9.377, 9.351], [5.386, 1.522, 7.869], [5.724, 7.395, 10.116], [4.209, 5.12, 8.988], [2.22, 9.74, 1.202], [2.915, 6.555, 7.289], [3.519, 5.374, 3.606], [9.745, 4.257, 6.879], [10.434, 4.344, 3.843], [10.687, 6.861, 5.062], [0.572, 9.529, 3.645], [2.776, 7.646, 4.941], [5.197, 6.455, 5.235]], "Sn": [[2.282, 0.207, 2.875], [4.444, 7.238, 3.57], [7.346, 8.07, 8.627], [5.242, 0.017, 9.171], [10.379, 8.728, 8.072], [0.579, 0.522, 6.268], [5.823, 3.151, 4.429], [0.528, 10.355, 0.196], [7.832, 10.662, 6.474], [1.608, 5.051, 3.153], [8.177, 0.535, 1.477], [9.827, 1.516, 9.022], [7.66, 8.304, 3.196], [3.52, 5.459, 5.77], [8.072, 3.198, 6.708], [9.235, 7.556, 0.656], [5.465, 10.649, 4.172], [2.086, 7.66, 1.09], [5.039, 3.435, 8.374], [4.247, 7.195, 8.602], [8.587, 3.935, 0.472], [2.43, 5.138, 10.091], [9.857, 5.381, 8.643]], "W": [[1.019, 8.09, 4.724], [8.898, 5.399, 3.782], [5.342, 1.904, 1.143], [5.702, 6.208, 0.793]], "Zn": [[6.902, 6.255, 6.277], [0.913, 3.98, 6.878], [3.937, 1.47, 6.421], [9.695, 10.51, 3.883]]}}, "run_times": ["r²SCAN response to a field in our DFT code, 4 runs (99 to 103 atoms): 30 to 37 s each on one H100."]}